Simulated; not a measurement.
{"formula": "Ba4SrS5", "space_group": "Immm", "property": "effective masses", "method": {"name": "r²SCAN+rVV10 without spin–orbit coupling or phonons, as the bare bands' conductivity masses, averaged over each edge's carriers at 300 K", "program": "The DFT code and BoltzTraP2 26.3.1", "known_error": "In our tests against HSE06 with spin–orbit coupling, r²SCAN's mean masses were 8% off for the electrons of 12 semiconductors and 13% off for the holes of nine, which were mostly too light."}, "notes": ["A carrier's mass is the harmonic mean over directions.", "The distance to the next band is the least at one k-point, among the states within 0.1 eV of the edge.", "Coordinates of k are in the reciprocal axes of the conventional cell.", "The remaining notes are on the crystal's structure and ground state.", "The gap in r²SCAN+rVV10 is typically 20 to 30% too narrow, by our tests."], "structure": {"cell": {"a": 4.46, "b": 6.33, "c": 22.366}, "sites": [["Ba", "4i", 0, 0, 0.1976], ["Ba", "4i", 0, 0, 0.4012], ["Sr", "2a", 0, 0, 0], ["S", "2d", 0.5, 0, 0.5], ["S", "4j", 0.5, 0, 0.094], ["S", "4j", 0.5, 0, 0.2988]], "relaxed_in": "r²SCAN+rVV10", "starting_structure": "a calculated one from the Alexandria database"}, "values": {"electron_mass_mₑ": 0.45, "electron_masses_by_direction_mₑ": {"along a": 0.43, "along b": 0.47, "along c": 0.47}, "electron_density_of_states_mass_mₑ": 0.99, "effective_density_of_conduction_states_at_300_K_per_cm3": 2.5e+19, "conduction_bottom_at": "zone-boundary point k = (0, 0, 1)", "distance_to_the_next_conduction_band_eV": 0.02, "hole_mass_mₑ": 0.93, "hole_masses_by_direction_mₑ": {"along b": 0.79, "along a": 1.0, "along c": 1.0}, "hole_density_of_states_mass_mₑ": 2.6, "effective_density_of_valence_states_at_300_K_per_cm3": 1.1e+20, "valence_top_at": "Γ", "distance_to_the_next_valence_band_eV": 0.0}, "ground_state": {"method": "r²SCAN+rVV10", "program": "dft", "energy_above_hull_meV_per_atom": 12, "magnetic_order": "none"}, "run_times": {"this_property": ["r²SCAN+rVV10 single point with band energies (10 atoms, 25 k-points, bands at 40 k-points): 13 s on 4 vCPUs (AMD EPYC).", "r²SCAN+rVV10 single point with band energies, 5 runs (10 atoms, 25 k-points): from 13 s (bands at 248 k-points) to 16 s (bands at 320 k-points) on 16 vCPUs (AMD EPYC), summing to 73 s.", "BoltzTraP2, band interpolation and Boltzmann transport (10 atoms, 10 bands, 707 irreducible k-points): 16 s on 4 vCPUs (AMD EPYC).", "Together these used 21 vCPU-minutes."]}}